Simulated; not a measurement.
{"formula": "TiGe2O6", "space_group": "C2/c", "property": "effective masses", "method": {"name": "r²SCAN without spin–orbit coupling or phonons, as the bare bands' conductivity masses, averaged over each edge's carriers at 300 K", "program": "The DFT code and BoltzTraP2 26.3.1"}, "notes": ["A carrier's mass is the harmonic mean over directions.", "The distance to the next band is the least at one k-point, among the states within 0.1 eV of the edge.", "Coordinates of k are in the reciprocal axes of the conventional cell.", "The remaining notes are on the crystal's structure and ground state.", "In a wide-gap oxide of Ti, V, Nb, Ta, Mo or W, the gap in r²SCAN is typically 0 to 15% below the measured edge of absorption, by our tests."], "caution": "Some of these results are doubtful; see the notes after them.", "values": {"electron_mass_mₑ": 3.1, "electron_masses_by_direction_mₑ": {"at 3° from c": 2.9, "along b": 3.1, "at 3° from the normal to the bc plane": 3.4}, "electron_density_of_states_mass_mₑ": 4.0, "effective_density_of_conduction_states_at_300_K_per_cm3": 2e+20, "conduction_bottom_at": "near k = (0, 0.62, 0)", "distance_to_the_next_conduction_band_eV": 0.03, "hole_mass_mₑ": 3.2, "hole_masses_by_direction_mₑ": {"along b": 2.0, "along c": 2.6, "normal to the bc plane": 22}, "hole_density_of_states_mass_mₑ": 4.3, "effective_density_of_valence_states_at_300_K_per_cm3": 2.3e+20, "valence_top_at": "zone-boundary point k = (1, 0, 0)", "distance_to_the_next_valence_band_eV": 0.07}, "structure": {"cell": {"a": 9.968, "b": 8.891, "c": 5.554, "beta": 109.84}, "sites": [["Ti", "4e", 0, 0.1019, 0.25], ["Ge", "8f", 0.2049, 0.4139, 0.2571], ["O", "8f", 0.1076, 0.0681, 0.6252], ["O", "8f", 0.1345, 0.4768, 0.9442], ["O", "8f", 0.1418, 0.23, 0.2447]], "relaxed_in": "r²SCAN", "starting_structure": "a calculated one from the Materials Project"}, "ground_state": {"method": "r²SCAN", "program": "dft", "energy_above_hull_meV_per_atom": 51, "magnetic_order": "none"}, "notes_on_the_results": {"notes": ["The remaining notes are on the crystal's structure and ground state.", "The crystal's relaxation began in space group P2_1/c with 36 atoms in the primitive cell, and ended within 0.03 Å of the higher symmetry of space group C2/c."], "on_the_method": {"known_error": "We have no test on bands as narrow as its electrons' and holes', whose masses depend strongly on the functional, and whose real carriers often hop as small polarons."}}, "run_times": {"this_property": ["r²SCAN single point with band energies, 4 runs (18 atoms, 36 k-points): from 12 s (bands at 76 k-points) to 18 s (bands at 320 k-points) on 16 vCPUs (AMD EPYC), summing to 64 s.", "r²SCAN single point with band energies (18 atoms, 36 k-points, bands at 1 k-point): 11 s on 4 vCPUs (AMD EPYC).", "BoltzTraP2, band interpolation and Boltzmann transport (18 atoms, 10 bands, 332 irreducible k-points): 6 s on 4 vCPUs (Intel Xeon).", "Together these used 18 vCPU-minutes."]}}